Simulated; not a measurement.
{"material": "amorphous SiO₂/largely crystalline HfO₂ with an oxide layer of 75% Sc and 25% Y", "family": "dipole layers between amorphous silica and largely crystalline hafnia", "design": {"dopant": "Y", "codopant": "Sc", "share": 75}, "added_cations_1e14_per_cm2": {"Sc": 5.44, "Y": 1.81}, "method": "Learned potentials made this structure. NEP89 quenched the two films, and PET-MAD relaxed them, and then, with every mass set to 25 u, melted the middle of the stack at 5000 K, held it at 3200 K for 4.5 ps, cooled it to 1400 K in 9 ps and then to 100 K, and relaxed it. r²SCAN at 500 eV (PAW, Γ point, dipole correction) then relaxed it for up to 12 steps, towards 0.12 eV/Å. Atoms tagged 0 stayed where the potentials put them, and those tagged 2 moved as one body. The undoped stacks' and crystalline oxides' values were calculated beforehand in the DFT code, with the same PAW files. A threshold shift is the vacuum step of a blank, which is the same stack with a layer of HfO₂, less this stack's.", "check_against_measurements": "This method missed its check: for six elements, differences between mean shifts were 0.32 V off, where 0.25 was allowed and predicting no change gives 0.44. That supports a large change's direction, and not its size. The other quantities are unchecked. Measured with Sc alone, in other stacks: −0.05 V for a whole film of its oxide, with fixed charge taken out (Adachi et al., ECS Transactions 11(4), 157, 2007). Measured with Y alone, in other stacks: −0.14 V for 0.1 nm of its oxide, and −0.22 V for 0.7 nm (Zheng et al., IEEE Transactions on Electron Devices, 2022).", "limits": "There is no silicon channel, gate metal or fixed charge, and the layer was put at the interface by hand. The potentials have no explicit long-range electrostatics. PET-MAD's energies favour large dipoles more than r²SCAN's do, so it probably exaggerates differences between layers. The slab's free faces can set its gap. The melt's height is fixed by an assumed volume for each oxide, which the added thickness mostly repeats.", "note": "This is one small glass. Its step scatters from glass to glass by 0.6 to 1.2 V, depending on the layer, so only the mean of many is a prediction. A state's shares are as the DFT code divides it among the atoms, and another division would give other shares.", "zero_of_the_shifts": "The blank only adds HfO₂ to HfO₂, which should shift nothing, yet its vacuum step lies 0.26 ± 0.05 V from that of the stack with no layer, for an unknown cause. So the zero of these shifts is unsure by about that much, and those from the blank were mostly more negative than the measured ones. This layer's mean shift is negative from the blank and positive from the stack with no layer, so the calculation doesn't show which way it moves a threshold.", "threshold_shift_of_all_cells_V": {"mean": -0.136, "standard_error": 0.066, "cells": 128, "mean_from_the_stack_with_no_layer": 0.129}, "r2SCAN": {"vacuum_step_hafnia_less_silica_eV": -2.081, "slab_gap_eV": 3.615, "highest_filled_state_shares": {"Si": 0.03, "O": 0.91, "Hf": 0.03, "Y": 0.01, "Sc": 0.02}, "lowest_empty_state_shares": {"Si": 0.0, "O": 0.39, "Hf": 0.6, "Y": 0.0, "Sc": 0.01}, "threshold_shift_V": 1.119, "largest_force_left_eV_per_angstrom": 1.07, "dopants": {"Sc": {"effective_coordination_number": 4.94, "oxygen_bond_angstrom": 2.088, "share_of_its_oxygens_on_Si": 0.22, "share_of_its_oxygens_on_Hf": 0.81}, "Y": {"effective_coordination_number": 5.24, "oxygen_bond_angstrom": 2.249, "share_of_its_oxygens_on_Si": 0.44, "share_of_its_oxygens_on_Hf": 0.56}}, "Si_O_Si_bridges": 42, "oxygens_on_one_Si": 12, "O_O_bonds": 0}, "structure_from_the_learned_potentials": {"cell_angstrom": [10.5, 10.5, 29.0], "elements": "Si O Si O O Si Si O Si O O O O Si O Si O O O O Si O Si O O Si Si Si O O O O Si O O Si O O O Si O O O Si O Si O O O O O O O Si Si O O O O O O O Si Si Si O Si O O Si O O Hf Hf Hf Hf Hf O O O Hf Hf O Hf Hf O O O O O O Hf O O O O O O Hf Hf O Hf O O O O O O Hf O O O Hf O Hf O Hf Hf O O O O O Hf O Hf O O O O O Hf Hf O Hf Hf O O O O O O O O O O O O Y O O Sc Sc Sc O Sc O O Sc O O Sc Y O", "tags": "11110010100100000000010111100001010100101010001010110011000111111111001122212222211122112112121211111212111212122212112122121212122112212111212211111111111111111111", "positions_angstrom": [[7.304, 4.835, 9.294], [9.4, 1.029, 16.328], [2.399, 1.847, 10.664], [0.845, 8.821, 13.258], [0.617, 8.298, 5.881], [5.634, 7.336, 8.562], [5.659, 3.745, 11.607], [6.863, 6.361, 9.011], [10.19, 8.895, 12.075], [8.092, 10.269, 7.957], [0.619, 5.64, 6.017], [4.966, 7.957, 9.882], [3.835, 1.949, 5.391], [0.667, 4.243, 6.847], [4.625, 6.351, 7.736], [8.202, 0.136, 6.363], [4.425, 3.103, 7.632], [7.179, 9.641, 5.551], [0.771, 4.534, 8.445], [8.822, 2.155, 8.591], [4.677, 1.736, 8.47], [6.204, 3.913, 10.07], [8.435, 2.931, 7.224], [2.722, 9.345, 9.799], [6.696, 4.343, 12.61], [2.725, 4.789, 11.378], [5.212, 0.666, 12.467], [1.352, 7.004, 6.477], [7.817, 1.752, 6.24], [5.42, 7.312, 5.389], [9.778, 3.491, 6.524], [0.259, 9.359, 10.612], [3.579, 0.453, 6.034], [5.175, 2.264, 12.056], [2.006, 3.444, 6.414], [4.006, 8.956, 10.742], [9.753, 10.49, 5.882], [1.272, 7.04, 8.11], [2.268, 5.586, 12.723], [5.799, 8.831, 5.956], [4.846, 10.289, 11.134], [2.869, 7.014, 5.928], [1.748, 4.095, 15.815], [7.788, 0.97, 9.006], [6.238, 1.427, 8.794], [0.658, 9.84, 6.379], [8.533, 5.121, 10.372], [2.009, 0.063, 5.824], [0.335, 6.203, 10.452], [0.725, 9.852, 7.988], [8.036, 0.601, 10.543], [9.182, 10.014, 12.654], [3.978, 0.544, 7.612], [3.627, 3.347, 6.236], [5.579, 9.968, 16.437], [1.327, 1.143, 9.67], [5.976, 8.555, 7.548], [4.214, 4.76, 5.638], [7.401, 4.099, 7.748], [2.03, 3.365, 11.14], [9.251, 7.567, 11.809], [3.79, 1.948, 9.819], [9.529, 6.009, 11.374], [1.272, 5.867, 9.223], [8.189, 0.694, 12.177], [4.335, 4.75, 11.733], [1.254, 10.016, 9.519], [9.835, 5.284, 12.796], [4.566, 9.791, 5.473], [4.319, 6.324, 6.133], [8.747, 2.078, 12.732], [2.688, 5.618, 9.973], [6.85, 4.366, 22.079], [9.438, 2.613, 23.178], [4.187, 9.615, 23.17], [5.43, 2.664, 19.443], [9.44, 9.612, 23.175], [8.291, 0.866, 23.603], [5.441, 6.114, 21.594], [2.72, 6.115, 21.79], [1.604, 4.366, 22.081], [5.449, 5.952, 19.35], [6.661, 0.921, 19.902], [2.892, 0.717, 18.259], [9.437, 6.112, 23.177], [5.481, 4.368, 23.554], [3.588, 9.179, 18.912], [6.634, 4.378, 19.937], [0.231, 7.868, 23.544], [3.346, 6.702, 15.015], [9.56, 3.04, 17.974], [1.604, 7.866, 22.074], [5.8, 6.375, 14.118], [8.29, 4.366, 23.605], [1.634, 2.428, 17.855], [0.23, 4.361, 23.551], [1.117, 7.915, 16.14], [9.343, 0.792, 19.369], [2.953, 4.233, 17.52], [2.388, 7.838, 17.802], [4.054, 10.421, 16.755], [6.853, 7.861, 22.075], [4.123, 4.392, 19.322], [2.717, 2.618, 21.794], [4.132, 6.752, 17.908], [1.418, 0.764, 19.939], [5.666, 8.483, 15.878], [0.192, 2.608, 21.595], [8.217, 4.35, 17.194], [7.971, 6.112, 21.784], [6.4, 7.838, 19.833], [5.438, 2.624, 21.594], [6.854, 0.866, 22.076], [2.717, 9.616, 21.782], [10.452, 9.612, 19.436], [5.48, 0.867, 23.542], [8.066, 0.821, 17.79], [5.348, 9.759, 19.585], [8.291, 7.858, 23.603], [9.218, 5.946, 18.086], [7.966, 2.617, 21.789], [3.04, 7.869, 23.601], [1.284, 9.851, 17.808], [4.188, 2.617, 23.18], [6.691, 6.045, 17.64], [1.601, 0.865, 22.076], [4.263, 0.339, 13.738], [3.04, 0.864, 23.601], [6.445, 0.787, 16.013], [0.189, 9.617, 21.59], [5.481, 7.866, 23.546], [5.192, 6.484, 15.912], [0.358, 2.569, 16.211], [3.04, 4.369, 23.611], [4.189, 6.116, 23.18], [0.214, 6.123, 19.435], [5.44, 9.611, 21.587], [0.993, 4.332, 19.97], [6.521, 9.745, 17.897], [6.887, 2.68, 17.865], [0.196, 6.111, 21.597], [9.138, 9.308, 17.643], [0.231, 0.861, 23.549], [7.963, 9.613, 21.793], [9.612, 4.116, 15.658], [1.668, 5.907, 17.976], [4.189, 2.407, 17.703], [1.392, 7.847, 19.686], [1.288, 6.038, 14.649], [4.175, 0.994, 19.764], [1.246, 0.839, 15.248], [2.315, 10.414, 13.581], [0.244, 2.455, 19.532], [0.175, 9.766, 16.064], [7.056, 3.94, 15.596], [8.033, 7.707, 18.359], [9.361, 7.874, 19.794], [3.634, 8.228, 12.134], [4.17, 6.588, 13.087], [6.748, 0.35, 12.847], [4.505, 4.502, 16.318], [5.63, 2.713, 16.148], [8.39, 3.898, 13.68], [2.314, 0.962, 12.01]]}, "structure_after_r2SCAN": {"cell_angstrom": [10.5, 10.5, 29.0], "elements": "Si O Si O O Si Si O Si O O O O Si O Si O O O O Si O Si O O Si Si Si O O O O Si O O Si O O O Si O O O Si O Si O O O O O O O Si Si O O O O O O O Si Si Si O Si O O Si O O Hf Hf Hf Hf Hf O O O Hf Hf O Hf Hf O O O O O O Hf O O O O O O Hf Hf O Hf O O O O O O Hf O O O Hf O Hf O Hf Hf O O O O O Hf O Hf O O O O O Hf Hf O Hf Hf O O O O O O O O O O O O Y O O Sc Sc Sc O Sc O O Sc O O Sc Y O", "tags": "11110010100100000000010111100001010100101010001010110011000111111111001122212222211122112112121211111212111212122212112122121212122112212111212211111111111111111111", "positions_angstrom": [[7.27, 4.825, 9.207], [9.311, 0.109, 15.571], [2.374, 1.729, 10.654], [0.758, 8.543, 13.216], [0.617, 8.298, 5.881], [5.634, 7.336, 8.562], [5.671, 3.913, 11.405], [6.863, 6.361, 9.011], [10.172, 8.586, 11.981], [8.092, 10.269, 7.957], [0.619, 5.64, 6.017], [4.965, 7.933, 9.916], [3.835, 1.949, 5.391], [0.667, 4.243, 6.847], [4.625, 6.351, 7.736], [8.202, 0.136, 6.363], [4.425, 3.103, 7.632], [7.179, 9.641, 5.551], [0.771, 4.534, 8.445], [8.822, 2.155, 8.591], [4.677, 1.736, 8.47], [6.064, 3.95, 9.832], [8.435, 2.931, 7.224], [2.768, 9.365, 9.776], [6.912, 4.523, 12.146], [2.68, 4.656, 11.242], [5.4, 0.835, 12.246], [1.352, 7.004, 6.477], [7.817, 1.752, 6.24], [5.42, 7.312, 5.389], [9.778, 3.491, 6.524], [0.308, 9.159, 10.594], [3.579, 0.453, 6.034], [5.368, 2.39, 11.845], [2.006, 3.444, 6.414], [4.051, 9.005, 10.718], [9.753, 10.49, 5.882], [1.272, 7.04, 8.11], [2.117, 5.382, 12.586], [5.799, 8.831, 5.956], [5.017, 10.28, 11.074], [2.869, 7.014, 5.928], [1.659, 3.094, 15.126], [7.788, 0.97, 9.006], [6.238, 1.427, 8.794], [0.658, 9.84, 6.379], [8.586, 4.953, 10.171], [2.009, 0.063, 5.824], [0.332, 6.1, 10.448], [0.725, 9.852, 7.988], [8.131, 0.53, 10.502], [9.038, 9.582, 12.584], [3.978, 0.544, 7.612], [3.627, 3.347, 6.236], [5.485, 9.058, 15.708], [1.239, 1.04, 9.739], [5.976, 8.555, 7.548], [4.214, 4.76, 5.638], [7.401, 4.099, 7.748], [1.958, 3.243, 11.064], [9.197, 7.295, 11.747], [3.759, 1.864, 9.808], [9.491, 5.773, 11.268], [1.263, 5.858, 9.195], [8.43, 0.511, 12.1], [4.264, 4.694, 11.535], [1.241, 9.93, 9.517], [9.758, 4.918, 12.633], [4.566, 9.791, 5.473], [4.319, 6.324, 6.133], [9.408, 1.688, 12.644], [2.679, 5.58, 9.9], [6.758, 3.395, 21.312], [9.346, 1.642, 22.411], [4.095, 8.644, 22.404], [5.311, 1.68, 18.663], [9.348, 8.641, 22.408], [8.199, -0.105, 22.836], [5.349, 5.142, 20.828], [2.628, 5.144, 21.023], [1.512, 3.395, 21.315], [5.34, 4.979, 18.718], [6.538, -0.072, 19.166], [2.739, -0.221, 17.368], [9.345, 5.14, 22.41], [5.389, 3.397, 22.787], [3.465, 8.337, 17.927], [6.59, 3.399, 19.171], [0.139, 6.897, 22.777], [3.063, 6.35, 15.035], [9.368, 2.057, 17.24], [1.512, 6.895, 21.307], [5.205, 5.553, 13.68], [8.198, 3.395, 22.839], [1.448, 1.534, 17.184], [0.138, 3.39, 22.785], [0.566, 6.938, 15.576], [9.266, -0.151, 18.636], [2.774, 3.251, 16.881], [2.257, 6.939, 16.891], [3.895, 9.514, 15.685], [6.761, 6.89, 21.309], [4.037, 3.374, 18.63], [2.625, 1.647, 21.027], [4.007, 5.843, 17.48], [1.329, -0.21, 19.154], [5.602, 7.596, 15.125], [0.1, 1.637, 20.829], [7.989, 3.434, 16.635], [7.879, 5.14, 21.017], [6.326, 6.887, 19.133], [5.346, 1.653, 20.827], [6.762, -0.106, 21.309], [2.625, 8.645, 21.015], [10.375, 8.672, 18.646], [5.388, -0.104, 22.776], [7.963, -0.129, 17.046], [5.168, 8.808, 18.829], [8.199, 6.887, 22.836], [9.04, 4.975, 17.536], [7.874, 1.646, 21.022], [2.948, 6.898, 22.834], [1.161, 8.892, 16.977], [4.096, 1.646, 22.413], [6.56, 5.156, 16.983], [1.509, -0.106, 21.309], [4.484, 0.662, 13.57], [2.948, -0.107, 22.834], [6.407, -0.148, 15.384], [0.097, 8.646, 20.823], [5.389, 6.895, 22.78], [4.996, 5.606, 15.536], [0.167, 1.735, 15.526], [2.948, 3.398, 22.844], [4.097, 5.145, 22.413], [0.156, 5.213, 18.687], [5.348, 8.64, 20.82], [0.95, 3.396, 19.19], [6.313, 8.793, 17.182], [6.732, 1.724, 17.152], [0.104, 5.14, 20.83], [8.946, 8.425, 16.939], [0.139, -0.11, 22.783], [7.871, 8.642, 21.027], [9.544, 3.55, 15.152], [1.512, 4.971, 17.106], [4.02, 1.442, 16.881], [1.334, 6.902, 18.955], [0.802, 5.041, 14.398], [4.04, 0.044, 18.916], [1.32, 0.109, 14.876], [2.626, 10.108, 13.444], [0.108, 1.48, 18.788], [0.031, 8.903, 15.189], [6.922, 3.108, 14.976], [7.935, 6.789, 17.682], [9.297, 6.962, 19.067], [3.588, 8.411, 12.175], [3.738, 6.542, 13.064], [6.928, 0.655, 12.766], [4.316, 3.665, 15.713], [5.42, 1.784, 15.344], [8.27, 3.407, 13.286], [2.433, 0.811, 11.972]]}, "run_times": ["melt and quench of 2 cells with the learned potential PET-MAD, 64 runs (164 atoms): 3,015 to 5,520 s each on 4 vCPUs (AMD EPYC, Intel Xeon).", "r²SCAN relaxation, 128 runs (164 atoms): 101 to 997 s each on 16 vCPUs (AMD EPYC, Intel Xeon).", "HSE06 single point, 4 runs (164 atoms): 421 to 898 s each on 16 vCPUs (AMD EPYC, Intel Xeon)."]}